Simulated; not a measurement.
{"formula": "MgAg14Ga", "space_group": "Amm2", "property": "plasma frequency and Fermi velocity", "method": {"name": "r²SCAN", "program": "The DFT code and BoltzTraP2 26.3.1", "known_error": "In our tests on 28 metals, its plasma frequencies missed the measured ones by 13% in the median and were mostly too high, most of all in the magnets Fe and FeSn, at 1.7 and 2.6 times the measured."}, "notes": ["BoltzTraP2 interpolated the bands from 2371 irreducible k-points. The sums over the Fermi surface are at 300 K, without spin–orbit coupling. The plasma frequency is Drude's, unscreened. All electrons are taken to have one mean free path λ, which isn't calculated. Correlations that make electrons heavier are left out."], "values": {"plasma_frequency_eV": 6.66, "rms_fermi_velocity_1e5_m_per_s": 10.2, "resistivity_times_mean_free_path_1e-16_ohm_m2": 12.4, "lowest_plasma_frequency_eV": 6.48, "highest_plasma_frequency_eV": 6.86, "resistivity_times_mean_free_path_along_best_axis_1e-16_ohm_m2": 11.8, "resistivity_times_mean_free_path_along_worst_axis_1e-16_ohm_m2": 13.0}, "structure": {"cell": {"a": 9.468, "b": 5.85, "c": 9.974}, "sites": [["Mg", "2a", 0, 0, 0], ["Ag", "2b", 0.5, 0, 0.1615], ["Ag", "2b", 0.5, 0, 0.6607], ["Ag", "4c", 0.2481, 0, 0.3307], ["Ag", "4c", 0.2519, 0, 0.8304], ["Ag", "4d", 0, 0.2488, 0.7507], ["Ag", "4e", 0.5, 0.249, 0.4118], ["Ag", "8f", 0.2478, 0.2501, 0.0797], ["Ga", "2a", 0, 0, 0.5031]], "relaxed_in": "r²SCAN", "starting_structure": "a calculated one from the Alexandria database"}, "ground_state": {"method": "r²SCAN", "program": "dft", "energy_above_hull_meV_per_atom": 13, "magnetic_order": "none"}, "notes_on_the_results": {"notes": ["The plasma frequency is 6.86 eV along b, 6.63 along a and 6.48 along c, with a root mean square of 6.66. On their own k-mesh, these sums have 0.28 states per eV and atom at the Fermi level.", "The resistivity times λ is 11.8 × 10⁻¹⁶ Ω m² along b, 12.7 along a and 13.0 along c, with a harmonic mean of 12.4."]}, "run_times": {"this_property": ["r²SCAN single point with band energies, 14 runs (16 atoms, 180 k-points): from 29 s (bands at 60 k-points) to 3.1 min (bands at 320 k-points) on 16 vCPUs, summing to 23 min.", "BoltzTraP2, band interpolation and Boltzmann transport, 5 runs (16 atoms, 6 bands): from 9 s (60 irreducible k-points) to 39 s (2,371 irreducible k-points) on 4 vCPUs (Intel Xeon), summing to 1.7 min.", "Together these used 6.3 vCPU-hours."]}}